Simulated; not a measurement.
{"formula": "NaAg2TeCl8", "space_group": "P2/m", "property": "band gap", "method": {"name": "HSE06, without phonons or spin–orbit coupling", "program": "dft", "known_error": "We have no test on such magnets, and in our tests on 44 magnetic insulators of 3d metals HSE06 missed the measured gap by 0.7 eV on average."}, "notes": ["The least direct gap is taken within one spin.", "HSE06's band edges were sought on its k-mesh, at points where the ground state's bands lie at or near their edges, and where its own levels pointed to a narrower gap. So a place that symmetry doesn't fix is usually taken from those bands, and is only rough.", "HSE06 with spin–orbit coupling isn't set up here for magnets.", "Spin–orbit coupling, which is left out, may change this gap.", "Coordinates of k are in the reciprocal axes of the conventional cell.", "The remaining notes are on the crystal's structure and ground state.", "Without a U, r²SCAN+rVV10 can turn an insulating oxide or halide with moments into a metal.", "r²SCAN+rVV10 can give a metal moments that are too large, or that the real one lacks, and can choose the wrong order."], "caution": "The crystal's structure or ground state is in some doubt; see the notes after the results.", "structure": {"cell": {"a": 6.054, "b": 7.771, "c": 6.455, "beta": 94.63}, "sites": [["Na", "1a", 0, 0, 0], ["Ag", "2l", 0.5, 0.238, 0.5], ["Te", "1b", 0, 0.5, 0], ["Cl", "2m", 0.251, 0, 0.3621], ["Cl", "2n", 0.2689, 0.5, 0.3448], ["Cl", "4o", 0.2346, 0.269, 0.8485]], "relaxed_in": "r²SCAN+rVV10", "starting_structure": "a calculated one from the Alexandria database"}, "values": {"band_gap_eV": 0.13, "gap_type": "indirect", "valence_top_at": "zone-boundary point k = (0, 0, 0.5)", "conduction_bottom_at": "zone-boundary point k = (0.5, 0.5, 0)", "least_direct_gap_eV": 0.36, "least_direct_gap_at": "near k = (0.33, 0.32, 0.21)", "band_gap_with_spin_orbit_eV": null, "sizes_of_the_largest_moments_within_atomic_spheres_μB": {"Ag": 0.21, "Cl": 0.17}}, "ground_state": {"method": "r²SCAN+rVV10", "program": "dft", "energy_above_hull_meV_per_atom": 50, "band_gap_eV": 0.0, "band_gap_with_spin_orbit_eV": 0.0, "magnetic_order": "ferromagnetic", "kind_of_order_is_decided_in_this_method": false}, "notes_on_the_results": {"notes": ["Both edges belong to the minority spin.", "The remaining notes are on the crystal's structure and ground state.", "The crystal's strongest bonds, judged by their lengths, formed layers before its relaxation, and now form a three-dimensional network.", "The magnetic order is undecided, since the lowest states are too close to rank with confidence.", "The ground state's Fermi level lies about 0.3 eV below a gap of about 1.3 eV, with 1 hole between them for every 12 atoms."]}, "run_times": {"this_property": ["HSE06 single point with band energies, 3 runs (12 atoms, 60 k-points, spin-polarised): from 55 s (bands at 10 k-points) to 2.2 min (bands at 15 k-points) on 16 vCPUs (Intel Xeon), summing to 4.4 min.", "PBEsol+U single point (12 atoms, 8 k-points, spin-polarised): 15 s on 4 vCPUs (Intel Xeon).", "HSE06 single point (12 atoms, 60 k-points, spin-polarised): 52 s on 16 vCPUs (Intel Xeon).", "Together these used 85 vCPU-minutes."]}}